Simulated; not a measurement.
{"formula": "BaV6O11", "space_group": "P6_3mc", "property": "the elastic constants, and the bulk, shear and Young's moduli", "method": {"name": "small strains, starting from the crystal as relaxed in optB86b-vdW", "program": "VASP 6.6.1", "run_in": "optB86b-vdW", "as_run": ["VASP strained the relaxed crystal, in optB86b-vdW."], "in_general": "The cell is strained slightly along each independent direction, its atoms are relaxed, and the elastic constants are read from the stresses, in the ground state's own method and magnetic order. The moduli are Hill's means for a dense polycrystal at 0 K. They say how a perfect crystal gives at first, and nothing of when it yields or breaks. Our DFT code, VASP or ABINIT gives the forces and stresses, and our own scripts fit the constants to them. Outside our DFT code they also relax the atoms, and they correct VASP's stress for its cutoff.", "caveats": ["The ground state's runs didn't search the filling of the open d or f shell, so a state of lower energy, perhaps with a gap, may have been missed."]}, "notes": ["VASP strained the relaxed crystal, in optB86b-vdW."], "structure": {"cell": {"a": 5.711, "c": 13.303}, "sites": [["Ba", "2b", "1/3", "2/3", 0], ["V", "2a", 0, 0, 0.0971], ["V", "2a", 0, 0, 0.3928], ["V", "2b", "1/3", "2/3", 0.4667], ["V", "6c", 0.4804, 0.5196, 0.7387], ["O", "2b", "1/3", "2/3", 0.3257], ["O", "2b", "1/3", "2/3", 0.6389], ["O", "6c", 0.1537, 0.8463, 0.492], ["O", "6c", 0.1693, 0.8307, 0.1636], ["O", "6c", 0.1701, 0.8299, 0.824]], "relaxed_in": "optB86b-vdW", "starting_structure": "a calculated one from the Materials Project"}, "values": {"bulk_modulus_in_GPa": null, "shear_modulus_in_GPa": null, "Young's_modulus_in_GPa": null}, "notes_on_the_results": {"notes": ["Stiffness: no result. A strained cell's calculation didn't finish."]}, "run_times": {"this_calculation": ["The learned potential PET-OMat, finite-difference Hessian to precondition DFT's relaxation, 5 runs (36 atoms): 16 to 26 s each on 4 vCPUs (AMD EPYC), summing to 1.7 min.", "VASP, optB86b-vdW relaxation in a fixed cell for the elastic constants, 4 runs (36 atoms, 256 k-points, spin-polarised): from 71 min to 3.4 h (both of those: 7 steps) on 32 vCPUs (AMD EPYC), summing to 9.6 h.", "VASP, optB86b-vdW relaxation in a fixed cell for the elastic constants, unfinished (36 atoms, 256 k-points, spin-polarised): 10 h on 32 vCPUs (AMD EPYC).", "Together these used 626 vCPU-hours."]}}